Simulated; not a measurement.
{"formula": "MnPtZn2", "space_group": "Pmmn", "property": "magnetocrystalline anisotropy and orbital moments", "method": {"name": "r²SCAN with spin–orbit coupling, in the projected form, by second variation, summed by tetrahedra", "program": "dft", "known_error": "On 20 ferromagnetic metals in our tests, given their measured structures and orders, it had the measured easy direction for 16 and the anisotropy constant within a factor of two for 10, but another order can reverse its sign. r²SCAN has no unique form for spins that can tilt. On 60 random magnets with small cells, in the DFT code but with smearing, older PAW data and coarser k-meshes, the spin–orbit part in its multicollinear form, which we trust less, differed from the projected form's by a median of 21%, and had the other sign for 6. In the projected form, second variation came within 10% of self-consistent runs for 56 of the 58 of those that had both."}, "notes": ["With so heavy an element, second variation can be a third off a self-consistent result.", "The anisotropy is for 0 K, and includes the dipolar energy. We haven't tested the orbital moments against measurements.", "The remaining notes are on the crystal's structure and ground state.", "r²SCAN can give a metal moments that are too large, or that the real one lacks, and can choose the wrong order."], "caution": "The crystal's structure or ground state is in some doubt; see the notes after the results.", "values": {"anisotropy_constant_MJ_per_m3": 1.35, "anisotropy_energy_meV_per_magnetic_atom": 0.48, "easy_axis": "[0 2 −1]", "hard_axis": "[0 0.35 1]", "direction_is_clear_of_the_k_point_error": true, "orbital_moments_μB": {"spins along [0 2 −1]": {"Mn": 0.022, "Pt": 0.029}, "spins along a": {"Mn": 0.023, "Pt": 0.022}}}, "structure": {"origin_choice": 2, "cell": {"a": 4.429, "b": 5.505, "c": 4.656}, "sites": [["Mn", "2a", 0.25, 0.25, 0.1568], ["Pt", "2b", 0.25, 0.75, 0.1821], ["Zn", "4e", 0.25, 0.5033, 0.673]], "relaxed_in": "r²SCAN", "starting_structure": "a calculated one from the Open Quantum Materials Database"}, "ground_state": {"method": "r²SCAN", "program": "dft", "energy_above_hull_meV_per_atom": 0, "magnetic_order": "antiferromagnetic"}, "notes_on_the_results": {"notes": ["In the calculated order, spins are opposed in half of the Mn–Mn pairs at 3.82 Å and in none at 4.43 Å. The real crystal's pattern can be another.", "Spin–orbit coupling is added to the collinear state by second variation. In r²SCAN the spin moments within atomic spheres are Mn ±3.92, Pt ±0.11 μB.", "The easiest direction is [0 2 −1]. Spins along a cost 0.48 meV per magnetic atom more, and along [0 0.35 1], the hardest, 0.57. The barrier between the first two is K = 1.35 MJ/m³, to within about 0.10 from the k-points and how they are summed. The order has less symmetry than the crystal, and these directions are for one of its domains.", "In meV per magnetic atom, the energy along a less that along [0 2 −1] is made of +0.52 from spin–orbit coupling in second variation with smearing, +0.02 from removing the smearing and −0.06 from the dipolar fields between the atoms (without a sample's shape). Half the change in each element's spin–orbit energy is Mn +0.05, Pt +0.44, Zn −0.02. That splits what two elements cause together equally between them, and would add up to the first part if second order were exact.", "Orbital moments are means over a site's atoms, projected on orthogonalised (Löwdin) atomic orbitals, in second variation, and positive where parallel to the atom's spin.", "The dipolar part is summed over the spin density of the run without spin–orbit coupling. It leaves out each atom's field on itself, taking an atom to be all the points that lie nearest to it.", "In its projected form, r²SCAN sees the spin density only along the direction that is being tested, so a tilt of the spins away from that direction has no exchange field.", "The finest k-mesh has 5,184 points. The directions' energies are summed on it by tetrahedra, which have no smearing but converge more slowly with the k-mesh. The density, the spin and orbital moments and the elements' shares have a Gaussian smearing of 0.1 eV. The PAW data and the cutoff, of 627 eV, are the defaults of the DFT code.", "The remaining notes are on the crystal's structure and ground state.", "Learned potentials relaxed some other structures of this formula and put them higher, and DFT didn't calculate them, so one may still be lower.", "A non-collinear magnetic order, of which none was calculated, is likely to be lower.", "In its magnetic order, a distortion strains the crystal by up to 0.5% and shifts atoms by up to 0.05 Å, which is averaged out in the structure that is given."]}, "run_times": {"this_property": ["r²SCAN single point (16 atoms, 192 k-points, spin-polarised): 92 s on 8 vCPUs (Intel Xeon).", "NumPy and SciPy, dipolar sum over the spin density: 9 s on 8 vCPUs (Intel Xeon).", "r²SCAN single point with force-theorem magnetic anisotropy, continued from the converged state, 2 runs (16 atoms, 192 k-points, spin-polarised): 21 min (1,536-point k-mesh for the non-self-consistent bands) and 47 min (5,184-point k-mesh for the non-self-consistent bands) on 8 vCPUs (Intel Xeon).", "Together these used 9.2 vCPU-hours."]}}